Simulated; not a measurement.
{"formula": "DyFe2Ge2", "space_group": "I4/mmm", "property": "surface energy and work function", "of": {"face": "(0 0 1)", "termination": "half a plane of Dy, with Ge at 1.24 Å beneath it as cut"}, "method": {"name": "r²SCAN on a slab", "program": "our DFT code", "known_error": "In our r²SCAN tests on four faces of Fe and Ni, work functions were 0.25 to 1.0 eV too low, and Fe's mean surface energy matched measurement; other magnets' are untested."}, "notes": ["The slab was started in the crystal's magnetic order, and no other was tried at the face.", "The surface stress is rough: in our test on one face of a metal, it went from 0.8 to 1.9 N/m with the mesh and the thickness.", "The moments are sizes, for each element's outermost atoms, however deep those lie. Each is within a sphere whose radius is about 0.4 of its atom's shortest bond, so a change in that bond at the face changes the value by that alone.", "The cut leaves half of one plane on each side, and a face that ends in a whole plane can have very different values.", "The cut breaks 26.2 Dy–Fe (3.35 Å), 26.2 Dy–Ge (3.03 Å) and 6.5 Ge–Ge (2.48 Å) bonds per nm², for the two new faces together.", "The slab is bare and stoichiometric. A learned potential (PET-OMat) chose its cut and starting positions, from which r²SCAN relaxed it. A reconstruction may have been missed, and no other thickness was tried.", "The remaining notes are on the crystal's structure and ground state.", "Dy is calculated as trivalent, with its 4f electrons held in the core, so their moment and levels are left out. Its PAW file is pslibrary's, regenerated with an added f projector that was set by agreement with VASP.", "r²SCAN can give a metal moments that are too large, or that the real one lacks, and can choose the wrong order."], "values": {"surface_energy_J_per_m2": 1.64, "work_function_eV": 3.06, "tensile_surface_stress_averaged_over_directions_N_per_m": 1.6, "outer_atoms_move_out_from_slab_middle_A": {"Dy": -0.37}, "moment_within_spheres_of_topmost_atoms_μB": {"Fe": 2.75}, "their_moment_within_spheres_in_the_crystal_μB": {"Fe": 2.76}}, "structure": {"cell": {"a": 3.91, "c": 10.864}, "sites": [["Dy", "2a", 0, 0, 0], ["Fe", "4d", 0, 0.5, 0.25], ["Ge", "4e", 0, 0, 0.386]], "relaxed_in": "r²SCAN", "starting_structure": "a measured one from the Crystallography Open Database", "slab": {"atoms": 20, "thickness_A": 10.9, "surface_cell": {"a": 3.91, "b": 7.82, "gamma": 90.0}}}, "ground_state": {"method": "r²SCAN", "program": "our DFT code", "energy_above_hull_meV_per_atom": 0, "magnetic_order_without_4f_moments": "ferromagnetic"}, "notes_on_the_results": {"notes": ["Another cut of this face gives 1.68 J/m², as the mean of its two sides."]}, "run_times": {"this_property": ["The learned potential PET-OMat, first guess at the structure, which DFT may not use (5 atoms): 9 s on 4 vCPUs (Intel Xeon).", "The learned potential PET-OMat, screening and relaxations of candidate slabs, 3 runs (at most 96 atoms): from 24 s (1 face) to 2.4 min (12 faces) on 16 vCPUs, summing to 3.4 min.", "Our DFT code, r²SCAN relaxation in a fixed cell, 5 runs (spin-polarised, cell with vacuum, 5 steps): from 14 s (10 atoms, 100 k-points) to 4.3 min (15 atoms, 60 k-points) on 16 vCPUs, summing to 10 min.", "Our DFT code, r²SCAN single point, 7 runs (spin-polarised): from 28 s (5 atoms, 3,528 k-points) to 5.2 min (15 atoms, 196 k-points, cell with vacuum) on 16 vCPUs, summing to 13 min.", "Our DFT code, r²SCAN single point, 3 runs (spin-polarised): from 75 s (5 atoms, 2,352 k-points) to 2.6 min (5 atoms, 2,450 k-points) on 4 vCPUs (Intel Xeon), summing to 5.4 min.", "Together these used 7.5 vCPU-hours.", "These runs were for 5 cuts of its faces together."]}}